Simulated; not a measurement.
{"property": "migration barrier, by several methods", "host": "HfO2", "host_structure": "polar orthorhombic", "defect": "interstitial Au", "charge": 3, "unpaired_electrons": 0, "definition": "The highest point of the lowest path that was found on which the guest can travel without end in at least one direction, counted from the defect's lowest form (a form is a relaxed local minimum), at a fixed charge and spin. As for diffusion in equilibrium, the path needn't pass through that form, though a guest that starts there has to get out of it first. The guest may take a host atom's site while that atom stays beside it (within 3.3 Å for the lowest form, unless the path has a lower one, and about 4.7 Å on the way, or 0.3 Å more in the larger cell). It leaves out the energy to form the defect, and any trapping at others. That path is r²SCAN's, for travel along [0 0 1]. A rough first look in r²SCAN tried the charges +3, +1 and −1. This one was taken as the lowest of those over part of the gap. It needn't be the stable one at a given Fermi level.", "in_every_method": "The structures are r²SCAN's, in fixed supercells on the host's r²SCAN lattice, and the other methods' values are at those. A method shares the doubts of those that it builds on. There is no zero-point, thermal or spin–orbit term, and the two functionals have no added dispersion term. The values are for supercells with no spin polarisation, and a state with opposite moments on two parts of the defect can be lower. A charged cell has a uniform background, and no correction, which would nearly cancel in a barrier.", "check_against_measurements": "The only measured barriers of interstitials in oxides were of H, Li and He in TiO₂, SnO₂ and In₂O₃. The methods agreed far better with each other than with those. The search can miss a lower form or path, which no later method would mend, and a measured barrier can include trapping or be along a harder direction.", "methods": [{"method": "r²SCAN", "program": "dft", "how": "Plane-wave PAW DFT, on the host's r²SCAN lattice, with the supercell fixed and all atoms free. Forms were relaxed from many starts and joined by climbing-image elastic bands, in r²SCAN at 420 eV, in 96 sites with one mean-value k-point. The search then went on from its low forms and hops in 288 sites with the Γ point. In all it took 235 relaxations and 165 bands in r²SCAN. r²SCAN's barrier is from single points on the deciding structures, at 520 eV with one mean-value k-point. Those runs were made earlier, and aren't among the times below.", "known_error": "It missed 5 measured barriers in oxides by 0.42 eV on average (at worst 1.16 too low).", "barrier_eV": 1.91}, {"method": "HSE06", "program": "dft", "how": "r²SCAN's value, plus the change from r²SCAN to HSE06 in self-consistent single points, in 96 sites at 520 eV with one mean-value k-point.", "known_error": "It missed 5 measured barriers in oxides by 0.44 eV on average (at worst 1.17 too low).", "doubts": ["Some of these results are doubtful; see the notes after them."], "barrier_eV": 2.12, "notes_on_the_results": {"doubts": ["In earlier runs, with structures that HSE06 relaxed itself, its barrier was 2.27 eV, so r²SCAN's may not suit this or the later methods."]}}, {"method": "RPA+ on r²SCAN's orbitals", "program": "dft", "how": "r²SCAN's value, plus the change from r²SCAN to exact exchange with random-phase correlation and a local short-range correction, evaluated once on r²SCAN's orbitals. That is for the whole cell of 96 sites at 500 eV, without the cores' correlation, at the one k-point (½, ½, 0).", "known_error": "It missed 5 measured barriers in oxides by 0.47 eV on average (at worst 1.16 too low). Another k-point moved its change by up to 0.24 eV in a test with a small gap, and by 0.03 or less in four others.", "barrier_eV": 1.92, "each_run_with_its_scf": ["63.9 minutes on 60 vCPUs, with 39 GiB", "64.5 minutes on 60 vCPUs, with 39 GiB"]}, {"method": "RPA+ on HSE06's orbitals", "program": "dft", "how": "HSE06's value, plus the change from HSE06 to exact exchange with random-phase correlation and a local short-range correction, evaluated once on HSE06's orbitals. That is for the whole cell of 96 sites at 500 eV, without the cores' correlation, at the one k-point (½, ½, 0).", "known_error": "It missed 5 measured barriers in oxides by 0.47 eV on average (at worst 1.16 too low). Other k-points moved its change by up to 0.05 eV in five hops in Si and Ge.", "barrier_eV": 1.97, "each_run_with_its_scf": ["61.2 minutes on 60 vCPUs, with 61 GiB", "94.7 minutes on 60 vCPUs, with 61 GiB"]}, {"method": "CCSD(T) embedded in RPA+", "program": "dft", "how": "The value in RPA+ on HSE06's orbitals, plus the change when coupled cluster with singles, doubles and perturbative triples replaces it for 56 electrons on and around 1 Au and 5 O, in the same cell and at the same k-point. It keeps about 8 to 11 virtual natural orbitals for each occupied one, with an MP2 correction for more. The rest of the crystal stays in RPA+.", "known_error": "It missed 5 measured barriers in oxides by 0.46 eV on average (at worst 1.13 too low). A larger region or more virtual orbitals moved it by up to 0.03 eV in five simple closed-shell hops.", "barrier_eV": 2.05, "each_run_with_its_scf_and_rpa": ["142.4 minutes on 60 vCPUs, with 61 GiB", "159.2 minutes on 60 vCPUs, with 61 GiB"]}], "warnings_in_those_runs": {"correlation_precision": "With these settings, the correlated method runs partly below double precision."}, "structures": {"about": "r²SCAN's places in the smaller cell, in Å, of the atoms near the change, at the minimum and then at the saddle, where like atoms are paired by nearness. The saddle needn't lie beside the minimum, so the arrows needn't show a single hop, and an atom's periodic image may be nearer to the guest than the place that is shown. A star marks CCSD(T)'s region.", "unit_cell_ang": [[5.246, 0.0, 0.0], [0.0, 5.03, 0.0], [0.0, 0.0, 5.059]], "supercell_ang": [[10.493, 0.0, 0.0], [5.246, 10.061, 0.0], [5.246, 0.0, 10.118]], "atoms": ["Au* 0.00 0.00 0.00 → 0.51 0.20 0.91", "O* 0.02 1.39 1.46 → -0.14 1.82 1.75", "O* 1.14 -1.32 0.86 → 1.29 -1.58 0.66", "O* -1.30 1.00 -1.07 → -1.09 0.74 -0.73", "O* 0.42 -1.19 -1.53 → 0.73 -1.17 -1.60", "O* 2.81 0.82 1.60 → 2.38 0.75 1.53", "O 1.48 1.62 -0.92 → 1.41 1.55 -0.94", "Hf -0.97 -0.20 2.55 → -1.17 -0.12 2.75", "Hf 2.62 -0.09 -0.23 → 2.55 -0.27 -0.61", "O -1.78 -1.63 1.11 → -1.56 -1.45 1.08", "Hf -0.47 -2.74 -0.17 → -0.37 -2.59 -0.28", "Hf -0.41 2.77 -0.33 → -0.42 2.68 -0.30", "O 0.58 -1.22 3.47 → 0.49 -1.22 3.44", "O -2.06 -1.45 -1.52 → -1.91 -1.57 -1.50", "Hf -0.85 -0.22 -2.95 → -0.72 -0.26 -2.80", "O -2.54 0.79 1.57 → -2.61 0.82 1.66", "Hf 1.92 2.50 2.26 → 1.87 2.65 2.31", "Hf -3.14 -0.20 -0.24 → -2.98 -0.21 -0.21"]}, "run_times": ["r²SCAN single point, in the DFT code, 2 runs (97 atoms): 19 s each on 16 vCPUs (AMD EPYC).", "HSE06 single point, in the DFT code, 2 runs (97 atoms): 89 to 91 s each on 16 vCPUs (AMD EPYC).", "RPA+ single point on r²SCAN's orbitals, in the DFT code, 2 runs (97 atoms): 3,835 to 3,872 s each on 60 vCPUs (Intel Xeon).", "RPA+ single point on HSE06's orbitals, in the DFT code, 2 runs (97 atoms): 3,673 to 5,681 s each on 60 vCPUs (Intel Xeon).", "CCSD(T) within RPA+ single point on HSE06's orbitals, in the DFT code, 2 runs (97 atoms): 8,544 to 9,556 s each on 60 vCPUs (Intel Xeon)."]}